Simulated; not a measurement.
{"formula": "Nb3SeICl6", "space_group": "P3m1", "property": "one free layer's structure and bands, and the energy to peel it off the crystal", "method": {"name": "r²SCAN+rVV10", "program": "dft", "known_error": "In our tests its exfoliation energies lay within the wide scatter of measurements for three crystals and 35% under the one measurement for a fourth, the gaps of 11 monolayers were on average a fifth narrower than tunnelling spectra give on a substrate (which itself narrows them), and the ionisation energies of three dichalcogenides were within 0.15 eV of the usual values on a substrate, so that with the narrow gaps their affinities came out 0.4 to 0.6 eV too large, while wide-gap BN's ionisation energy was 1.5 eV too small."}, "notes": ["A layer's two faces differ, and the crystal's layers all point one way, so the free layer's energy includes that of the field across it, which the crystal lacks.", "The layer is polar, so its ionisation energies and affinities are for its lower face and then its upper one, by the heights in its structure.", "The layer's values leave out spin–orbit coupling, which can narrow a gap by several tenths of an eV, and move its edges, where they have I states.", "The shortest contact between the crystal's layers is Se–Cl.", "The layer was relaxed with about 14 Å of vacuum between its images, keeping its symmetry, and wasn't tested for distortions or unstable vibrations. Its cell is converged to about 0.3% by its stress, with any steps made between relaxations in fixed cells.", "The space group and the ground state are the bulk crystal's, as are the sizes of the errors in the later notes, though their warnings about the method hold for the layer too."], "caution": "Some of these results are doubtful; see the notes after them.", "structure": {"free_layer": {"layer_group_in_its_standard_setting": "p3m1", "cell": {"a": 6.973, "b": 6.973, "gamma": 120.0}, "columns": ["element", "x", "y", "height_Å"], "atoms": [["Nb", 0.2736, 0.1368, -0.065], ["Nb", 0.8632, 0.1368, -0.065], ["Nb", 0.8632, 0.7264, -0.065], ["Se", 0.0, 0.0, 1.852], ["I", 0.6667, 0.3333, -1.852], ["Cl", 0.164, 0.328, -1.627], ["Cl", 0.164, 0.836, -1.627], ["Cl", 0.672, 0.836, -1.627], ["Cl", 0.5011, 0.0022, 1.197], ["Cl", 0.5011, 0.4989, 1.197], ["Cl", 0.9978, 0.4989, 1.197]], "relaxed_in": "r²SCAN+rVV10"}, "bulk_crystal": {"cell": {"a": 6.973, "c": 6.335}, "sites": [["Nb", "3d", 0.1368, 0.8632, 0], ["Se", "1a", 0, 0, 0.3019], ["I", "1b", "1/3", "2/3", 0.7212], ["Cl", "3d", 0.499, 0.501, 0.2023], ["Cl", "3d", 0.8351, 0.1649, 0.756]], "relaxed_in": "r²SCAN+rVV10", "starting_structure": "a calculated one, made by putting other elements into a structure from the Materials Project or the Crystallography Open Database and relaxing it with the learned potential PET-OMat"}}, "values": {"exfoliation_energy_meV_per_Å2": 16.0, "exfoliation_energy_meV_per_atom": 61, "layer_band_gap_eV": 1.02, "layer_gap_is_direct": true, "layer_valence_top_at": "M", "layer_conduction_bottom_at": "M", "layer_ionisation_energy_eV": [5.24, 6.12], "layer_electron_affinity_eV": [4.22, 5.1], "layer_step_in_vacuum_level_eV": 0.88, "layer_magnetic_order": "none", "layer_thickness_between_outermost_nuclei_Å": 3.7, "layer_strain_when_freed_percent": 0.0, "layer_spacing_in_the_crystal_Å": 6.34, "shortest_contact_between_layers_Å": 3.5}, "ground_state": {"method": "r²SCAN+rVV10", "program": "dft", "energy_above_hull_meV_per_atom": 7, "magnetic_order": "none"}, "notes_on_the_results": {"notes": ["Where the edges lie is less sure than the gap, since other valleys may come close.", "The layer's gap in HSE06 isn't given, since that is set up only for a layer with a gap of its own whose two faces' vacuum levels differ by under 0.5 eV.", "In the DFT code's r²SCAN+rVV10, with no dipole correction, the layer's gap is 1.02 eV with spin–orbit coupling and 1.03 eV without. Without the dipole correction, the field of the layer's images can move both these results, so neither can be set against the 1.02 eV that it has with that correction.", "The gap with spin–orbit coupling isn't given as a value, since its run lacks a dipole correction.", "The remaining notes are on the crystal's structure and ground state.", "At its size, the gap in r²SCAN+rVV10 is typically 20 to 40% too narrow, by our tests, and can be under half the real one."]}, "run_times": {"this_property": ["r²SCAN+rVV10 single point, 7 runs (11 atoms): from 20 s (16 k-points, cell with vacuum) to 32 s (150 k-points) on 4 vCPUs (Intel Xeon), summing to 3.1 min.", "r²SCAN+rVV10 single point (11 atoms, 150 k-points): 21 s on 16 vCPUs (Intel Xeon).", "r²SCAN+rVV10 relaxation in a fixed cell, 2 runs (11 atoms, 25 k-points, cell with vacuum, 5 steps): 7 to 8 s each on 16 vCPUs (AMD EPYC).", "r²SCAN+rVV10 single point with band energies, 4 runs (11 atoms, 16 k-points, cell with vacuum): from 22 s to 43 s (both of those: bands at 14 k-points) on 4 vCPUs (Intel Xeon), summing to 2.0 min.", "r²SCAN+rVV10+SOC single point with band energies (11 atoms, 9 k-points, bands at 8 k-points, cell with vacuum): 13 s on 16 vCPUs (AMD EPYC).", "Together these used 34 vCPU-minutes."]}}